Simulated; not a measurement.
{"formula": "Ta5Si3", "space_group": "I4/mcm", "property": "relaxed structure and ground state", "method": {"name": "PBE+D3", "program": "dft", "in_general": "The crystal is relaxed with density functional theory in a plane-wave PAW code, using PBE+D3, with spin. That is PBE, a GGA functional, with the D3(BJ) correction for dispersion forces. DFT starts from a learned potential's guess (PET-MAD or PET-OMat) where that lies near the starting structure, and from the starting structure too where the guess goes far. A few collinear magnetic orders are tried wherever a moment survives, and the relaxation keeps the starting symmetry unless such an order lowers it. All this is at 0 K, for perfectly ordered crystals, without zero-point energy, spin–orbit coupling or a Hubbard U."}, "values": {"volume_Å3_per_atom": 15.57, "density_g_per_cm3": 13.18, "formation_energy_eV_per_atom": -0.695, "band_gap_eV": 0.0, "magnetic_order": "none"}, "structure": {"cell": {"a": 6.496, "c": 11.807}, "sites": [["Ta", "4c", 0, 0, 0], ["Ta", "16l", 0.1646, 0.6646, 0.1505], ["Si", "4a", 0, 0, 0.25], ["Si", "8h", 0.3698, 0.8698, 0]], "relaxed_in": "PBE+D3", "starting_structure": "a measured one from the Crystallography Open Database", "before_relaxation": {"space_group": "I4/mcm", "cell": {"a": 6.517, "c": 11.873}, "sites": [["Ta", "4c", 0, 0, 0], ["Ta", "16l", 0.166, 0.666, 0.15], ["Si", "4a", 0, 0, 0.25], ["Si", "8h", 0.375, 0.875, 0]]}}, "measured": ["Measured at an unlisted temperature: a = 6.517 Å and c = 11.873 Å (Planseeberichte für Pulvermetallurgie 9, 54, 1961; COD 1528331). The relaxed volume is 1.2% smaller. In the measured cell, the relaxed fractional coordinates put every atom within 0.05 Å of its measured place. One Si atom's nearest Si in the measured crystal lies at 2.30 Å, and in the relaxed one those two lie 2.39 Å apart. Either the calculation or the measurement may be at fault, since published coordinates are often much less sure than the cell."], "notes_on_the_results": {"notes": ["Relaxed Ta₅Si₃: space group I4/mcm, 16 atoms in the primitive cell, 15.57 Å³ per atom, 13.18 g/cm³", "Neighbours: Ta1 has 6 Si (4 at 2.55 and 2 at 2.95 Å) and 8 Ta at 3.01 Å. Ta2 has 5 Si (1 at 2.59, 2 at 2.62 and 2 at 2.70 Å) and 10 Ta at 2.83 to 3.43 Å. Si1 has 10 Ta (8 at 2.70 and 2 at 2.95 Å). Si2 has 1 Si at 2.39 Å and 8 Ta (2 at 2.55, 2 at 2.59 and 4 at 2.62 Å).", "Formation energy: −0.695 eV per atom, from bcc Ta (space group Im-3m) and Si (space group Fd-3m).", "Magnetism: no moments. No lower state came from starting with parallel spins.", "Band gap (PBE+D3): none, so it is a metal. The density of states at the Fermi level, averaged over about 0.1 eV, is 0.35 per eV per atom."]}, "run_times": {"this_calculation": ["PBE+D3 single point, 5 runs (16 atoms): from 12 s (147 k-points, spin-polarised, light settings) to 30 s (432 k-points) on 4 vCPUs (Intel Xeon), summing to 91 s.", "PBE+D3 relaxation (16 atoms, 144 k-points, 5 steps): 25 s on 4 vCPUs (Intel Xeon).", "PBE+D3 relaxation (16 atoms, 432 k-points, 3 steps): 6 s on 16 vCPUs (AMD EPYC).", "PBE+D3 single point with band energies (16 atoms, 200 k-points, bands at 90 k-points): 6 s on 16 vCPUs (AMD EPYC).", "s-dftd3, D3 dispersion energies at several volumes (16 atoms): 1 s on 4 vCPUs (Intel Xeon).", "Together these used 11 vCPU-minutes."]}}